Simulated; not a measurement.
{"step": "Ru(EtCp)(dmpd)* → Ru(EtCp)* + dmpd*", "abbreviations": {"dmpd": "2,4-dimethylpentadienyl, C7H11", "EtCp": "ethylcyclopentadienyl, C7H9"}, "face": "Ru(10-15)", "about": "Part of a network of reactions for the thermal atomic layer deposition of Ru on itself. The slab was cut from the crystal at rev-vdW-DF2's lattice (a = 2.711, c = 4.276 Å), and is 7.2 Å thick, with its lowest 50% of atoms held. It has narrow (0001) terraces, between steps of both close-packed sorts. In rev-vdW-DF2's tests of this slab with Cl, CO and an adatom, a finer k-mesh than the energies' moved an energy of adsorption by up to 0.01 eV (0.6%), a wider cell (where the site was the same) by 0.01 eV (0.6%), and more held layers by 0.13 eV (7.0%), where the percentages are of those energies' mean size.", "method": "Plane-wave PAW DFT in our DFT code. rev-vdW-DF2 made the structures and vibrations, from starts that learned potentials proposed, and r²SCAN+rVV10, optB88-vdW and RPBE are single points on those structures. optB88-vdW is close kin to rev-vdW-DF2, so their agreement shows little, and RPBE has no dispersion, so it binds large fragments too weakly. A star marks what is adsorbed. Each fragment is alone in its cell on a clean face, where a film that grows is crowded and rough. Energies are electronic, with no zero-point energy unless they say so. The slab is Ru100, with its lowest 50 atoms held, in a cell of 1.69 nm² by 25 Å, with a dipole correction. Its k-mesh is 2×2 shifted for structures and 2×2 shifted for energies, which are extrapolated from a Gaussian smearing of 0.2 eV. Each energy had a search for lower electronic states. rev-vdW-DF2's also tested for a magnet, and the other methods have spin only where it found one. Wavenumbers are with the slab held still, so by the reduced mass the stretch of a bond to one of its atoms is too low, by up to about half where that atom is much the lighter. Reactants and products are each at their lowest found, and apart, from runs that aren't among those timed here. For a metal complex that any cycle doses, a whole silane, H2, O2, O3 and N2O, that is only among the forms in which it lands from the gas. Free molecules and solids were relaxed in rev-vdW-DF2 too, in cells and meshes of their own, and each method has one cutoff for them and the slab. Atoms count as bonded within 1.22 times the sum of their covalent radii plus 0.1 Å, and hollows of different stacking aren't told apart.", "search": "The learned potential PET-MAD began 32 scans, and refined the lowest, which it also tried at 24 other places. Another learned potential climbed from 32 copies of the lowest tops. A second search began from a low pose of Ru(EtCp)(dmpd)* that DFT had relaxed. DFT tried 3 of the lowest paths, and a lower one may exist. Moves between sites and conformers are taken to be faster than the step. One calculator jumped between all these structures, which is the likely cause of any warning on its trajectory's energy.", "known_errors": ["Against 15 barriers of small molecules on Ru, Rh, Ir and NiAl, derived from measurements (three are those of functionals that match molecular beams, one of them RPBE), the mean absolute error was 0.41 eV (46% of the mean size) in rev-vdW-DF2, 0.50 (55%) in r²SCAN+rVV10, 0.35 (39%) in optB88-vdW and 0.16 (18%) in RPBE. On average rev-vdW-DF2 put the 7 from the gas 0.56 eV (77%) too low, the 5 splittings on the surface 0.29 eV (31%) too low and the 3 recombinations 0.28 eV (22%) too high. In rev-vdW-DF2, 29 differences between them of over 0.2 eV (0.87 on average) were 58% off, and 86% had the right sign. So rev-vdW-DF2 missed our pass mark (0.2 eV and 25%, with differences under 50% off and 85% right in sign). RPBE met it. Trends between faces are barely tested. No measured case had a halogen, a precursor or a large ligand, or was on Mo or a silicide.", "In all 26 whole reactions that were checked against tabulated enthalpies (of metal halides, carbonyls and RuO₄), all four methods put the way from the gaseous precursor to the film too far uphill, by a mean 1.6 to 1.9 eV a molecule (47% to 57% of the mean size). Their spread doesn't show this error, and how it's shared among the steps is unknown.", "A random 162 steps were searched again on PET-MAD alone, about three times as hard and from another seed. In rev-vdW-DF2 its top was over 0.1 eV lower (about 14% of a typical barrier) in 24, and that much higher in 11. Only 10 of the lower ones were converged saddles that lead to the products, and those were at most 0.5 eV lower.", "As a test of the program alone, VASP made r²SCAN+rVV10 single points on the same structures for 1099 steps of smaller fragments without spin. Its barriers differed from our DFT code's by a mean 0.004 eV (0.6% of their mean size), and by at most 0.03."], "outcome": "The top is a saddle that was converged on DFT's forces, with a negative curvature along its mode. DFT relaxations from its two sides gave the structures before and after it. Those could stop at 0.05 eV/Å, so either may be a shelf and no true minimum.", "top_above_the_reactants_eV": {"r²SCAN+rVV10": 0.23, "optB88-vdW": 0.13, "RPBE": 0.14}, "top_above_the_free_molecule_eV": {"rev-vdW-DF2": -3.93, "r²SCAN+rVV10": -4.47, "optB88-vdW": -4.04, "RPBE": -1.4, "range": "3.07 eV, 89% of their mean size (0.54 eV without RPBE)", "signs": "agree"}, "reaction_energy_eV": {"r²SCAN+rVV10": -2.72, "optB88-vdW": -2.3, "RPBE": -2.02, "signs": "agree"}, "rates": {"about": "By transition-state theory, at kT/h over the highest in free energy of the top and the two sides, with no tunnelling, diffusion or count of equivalent paths. Where two fragments meet, a constant is per site, and is to be multiplied by both coverages. The adsorbate's atoms vibrate harmonically on a rigid slab, with imaginary modes and those under 50 cm⁻¹ raised to that, which understates the entropy of what is loosely bound.", "°C": [200, 300, 400], "forward": {"rev-vdW-DF2_zero_point_change_to_the_top_eV": 0.0, "rev-vdW-DF2_prefactor_over_the_top_at_300_°C_per_s": "1.0e+13", "log10_rate_constant_per_s": {"rev-vdW-DF2": [10.9, 11.3, 11.6], "r²SCAN+rVV10": [10.5, 10.9, 11.3], "optB88-vdW": [11.6, 11.8, 12.0], "RPBE": [11.4, 11.7, 11.9], "range": [1.1, 0.9, 0.7], "range_without_RPBE": [1.1, 0.9, 0.7]}}, "backward": {"rev-vdW-DF2_zero_point_change_to_the_top_eV": 0.04, "rev-vdW-DF2_prefactor_over_the_top_at_300_°C_per_s": "1.0e+14", "log10_rate_constant_per_s": {"rev-vdW-DF2": [-15.2, -10.1, -6.4], "r²SCAN+rVV10": [-18.0, -12.4, -8.4], "optB88-vdW": [-12.3, -7.7, -4.5], "RPBE": [-9.6, -5.4], "range_without_RPBE": [5.7, 4.7, 3.9]}}, "from_the_gas": {"about": "Of an ideal gas that is trapped at every collision, and then either leaves or takes this step, on 15 sites a nm².", "collisions_per_site_and_s_at_10_Pa": [4700.0, 4300.0, 4000.0], "log10_chance_per_collision": {"rev-vdW-DF2": [0.0, 0.0, 0.0], "r²SCAN+rVV10": [0.0, 0.0, 0.0], "optB88-vdW": [0.0, 0.0, 0.0], "RPBE": [0.0, 0.0, 0.0], "range": [0.0, 0.0, 0.0], "range_without_RPBE": [0.0, 0.0, 0.0]}}}, "in_rev-vdW-DF2": {"apart": {"Ru(EtCp)(dmpd)*": "Ru to 3 Ru; C to 1 Ru (×4)", "Ru(EtCp)*": "Ru to 5 Ru; C to 1 Ru (×4)", "dmpd*": "C to 1 Ru (×3); C to 2 Ru (×2)"}, "along_the_path": {"before": {"parting_Ru1–C13_Å": 2.43, "bonded": "Ru to 3 Ru; C to 1 Ru (×4)"}, "top": {"eV_against_the_top_on_the_structures_mesh": 0.0, "parting_Ru1–C13_Å": 2.94, "bonded": "Ru to 3 Ru; C to 1 Ru (×5)"}, "after": {"eV_against_the_top_on_the_structures_mesh": -0.43, "parting_Ru1–C13_Å": 3.9, "bonded": "Ru to 3 Ru; C to 2 Ru; C to 1 Ru (×4)"}}, "at_the_top": {"bonds_to_the_slab_Å": {"Ru1–Ru(s)": [2.44, 2.52, 2.63], "C2–Ru(s)": [2.17], "C5–Ru(s)": [2.45], "C10–Ru(s)": [2.18], "C12–Ru(s)": [2.22], "C13–Ru(s)": [2.19]}, "own_bonds_Å": {"C2–C5": 1.43, "C5–C6": 1.52, "C5–C10": 1.45, "C10–C12": 1.44, "C12–C13": 1.49, "C12–C16": 1.51, "C20–C24": 1.53, "Ru1–C27": 2.27, "C24–C27": 1.5, "Ru1–C28": 2.24, "C27–C28": 1.43, "Ru1–C30": 2.24, "C28–C30": 1.43, "Ru1–C32": 2.27, "C30–C32": 1.43, "Ru1–C34": 2.27, "C27–C34": 1.43, "C32–C34": 1.43}, "bader_charge_e": -0.3, "bader_charges_e": {"Ru1": 0.3, "C2": -0.16, "C5": -0.06, "C6": 0.02, "C10": -0.13, "C12": -0.08, "C13": -0.17, "C16": 0.02, "C20": 0.03, "C24": 0.06, "C27": -0.07, "C28": -0.12, "C30": -0.1, "C32": -0.09, "C34": -0.11}, "work_function_eV": {"clean": 4.87, "with_it": 4.08}, "d_band_centre_of_the_bonded_atoms_when_clean_eV": -1.37, "largest_move_of_a_slab_atom_Å": 0.16, "wavenumbers_cm-1": "56i 25 46 54 57 62 65 83 118 134 146 150 176 185 213 215 224 255 289 302 310 316 350 351 372 410 422 429 477 540 546 568 583 594 638 671 760 767 780 796 807 824 835 842 854 865 884 938 954 958 969 986 994 1005 1007 1028 1030 1039 1046 1058 1141 1193 1212 1218 1240 1286 1300 1328 1338 1341 1350 1352 1362 1376 1380 1395 1398 1406 1423 1429 1434 1440 1441 1452 1459 2774 2892 2905 2935 2946 2951 2955 2967 2998 3000 3005 3008 3009 3011 3015 3016 3107 3118 3129 3147", "structure_Å": "Ru1 0.00 0.00 1.47; C2 1.47 -6.72 2.01; H3 0.42 -7.03 2.04; H4 2.16 -7.43 2.46; C5 1.83 -5.34 2.11; C6 3.23 -5.02 2.60; H7 3.62 -4.10 2.14; H8 3.20 -4.86 3.70; H9 3.93 -5.84 2.39; C10 0.96 -4.18 2.04; H11 1.46 -3.24 2.31; C12 -0.46 -4.07 1.82; C13 -1.05 -2.71 1.89; H14 -2.15 -2.71 1.92; H15 -0.66 -2.11 2.72; C16 -1.44 -5.20 2.02; H17 -2.43 -4.92 1.63; H18 -1.56 -5.40 3.11; H19 -1.17 -6.14 1.53; C20 4.02 0.60 3.84; H21 4.11 1.66 3.56; H22 3.68 0.56 4.88; H23 5.03 0.16 3.78; C24 3.06 -0.13 2.90; H25 3.45 -0.07 1.86; H26 3.01 -1.20 3.15; C27 1.68 0.45 2.93; C28 0.55 -0.06 3.64; H29 0.54 -0.98 4.22; C30 -0.55 0.84 3.47; H31 -1.55 0.73 3.89; C32 -0.10 1.93 2.66; H33 -0.68 2.79 2.35; C34 1.27 1.69 2.33; H35 1.89 2.34 1.70; Ru(s) 0.64 0.57 -0.90; Ru(s) -1.98 0.75 -0.09; Ru(s) -0.65 -1.79 -0.05; Ru(s) 1.98 -6.44 -0.08; Ru(s) 0.63 -4.06 -0.11"}}, "notes": ["Whatever has over nine atoms other than H is in a wider cell than the rest. Each energy is taken against its own cell's clean slab."], "notes_on_the_results": {"doubts": ["Ru(EtCp)* has a ring that lies on the slab, and holds its Ru by only one carbon, so it's well on the way to splitting."]}, "run_times": ["a search for a fragment's poses with the learned potential PET-MAD (135 atoms): 2,777 s on 16 vCPUs (AMD EPYC).", "a search for a step's saddles with the learned potential PET-MAD, 2 runs (135 atoms): 2,199 to 2,750 s each on 16 vCPUs (AMD EPYC, Intel Xeon).", "rev-vdW-DF2 search for a saddle and its ends in our DFT code, with the learned potential PET-MAD choosing the steps, 3 runs (135 atoms): 1,273 to 4,202 s each on 16 vCPUs (AMD EPYC, Intel Xeon).", "rev-vdW-DF2 relaxation of a slab in our DFT code (100 atoms): 60 s on 16 vCPUs (AMD EPYC).", "rev-vdW-DF2 single point on a slab in our DFT code, with a search for lower electronic states, 3 runs (100 to 135 atoms): 44 to 763 s each on 16 vCPUs (AMD EPYC, Intel Xeon).", "r²SCAN+rVV10 single point on a slab in our DFT code, with a search for lower electronic states, 2 runs (100 to 135 atoms): 226 to 741 s each on 16 vCPUs (AMD EPYC, Intel Xeon).", "optB88-vdW single point on a slab in our DFT code, with a search for lower electronic states, 2 runs (100 to 135 atoms): 54 to 113 s each on 16 vCPUs (AMD EPYC).", "RPBE single point on a slab in our DFT code, with a search for lower electronic states, 2 runs (100 to 135 atoms): 59 to 116 s each on 16 vCPUs (Intel Xeon).", "searches for saddles and their ends with a learned potential, and not DFT (135 atoms): 55 s on one shared H100.", "rev-vdW-DF2 force constants of an adsorbate by finite differences in our DFT code, 6 runs (135 atoms): 1,632 to 4,020 s each on 16 vCPUs (AMD EPYC, Intel Xeon)."]}